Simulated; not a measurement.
{"formula": "LiMn2GeO6", "space_group": "P1", "property": "band gap", "method": {"name": "HSE06, without phonons or spin–orbit coupling", "program": "dft", "known_error": "In our tests on 44 magnetic insulators of 3d metals, HSE06 missed the measured gap, mostly an edge of absorption, by 0.7 eV on average, and was usually too wide."}, "notes": ["Whether the gap is direct is judged in the zone of the magnetic cell, which is twice as large as the crystal's primitive cell and folds its bands.", "The remaining notes are on the crystal's structure and ground state.", "r²SCAN+U can choose the wrong magnetic order, or give one to a crystal that really has none."], "values": {"band_gap_eV": 2.01, "gap_type": "indirect", "least_direct_gap_eV": 2.24, "sizes_of_the_largest_moments_within_atomic_spheres_μB": {"Mn": 3.33}}, "structure": {"cell": {"a": 4.851, "b": 4.913, "c": 5.235, "alpha": 64.25, "beta": 89.47, "gamma": 61.11}, "sites": [["Li", "1a", 0, 0, 0], ["Mn", "1a", 0.219, 0.561, 0.6329], ["Mn", "1a", 0.7332, 0.5352, 0.1596], ["Ge", "1a", 0.5272, 0.9435, 0.5638], ["O", "1a", 0.1624, 0.0188, 0.3727], ["O", "1a", 0.3168, 0.0987, 0.8218], ["O", "1a", 0.4607, 0.4002, 0.3761], ["O", "1a", 0.59, 0.481, 0.8437], ["O", "1a", 0.8184, 0.742, 0.3696], ["O", "1a", 0.9279, 0.7344, 0.8452]], "relaxed_in": "r²SCAN+U (U = 1.7 eV on Mn)", "starting_structure": "a calculated one from the Alexandria database"}, "ground_state": {"method": "r²SCAN+U", "program": "dft", "energy_above_hull_meV_per_atom": 43, "band_gap_eV": 0.77, "magnetic_order": "antiferromagnetic", "kind_of_order_is_decided_in_this_method": false}, "run_times": {"this_property": ["HSE06 single point with band energies (20 atoms, 48 k-points, bands at 5 k-points, spin-polarised): 1.9 min on 16 vCPUs (Intel Xeon)."]}}